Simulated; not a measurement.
{"formula": "C17H11BrN2", "space_group": "P-1", "property": "refractive index and optical absorption", "method": {"name": "r²SCAN+rVV10 by independent particles, moved to HSE06's gap, without excitons, local fields, phonons or spin–orbit coupling", "program": "dft", "known_error": "In our tests on three crystals of molecules or rare-gas atoms the refractive index was 6 to 9% too high, partly because their relaxed cells are denser than the measured ones."}, "notes": ["Local fields, which are strong in a molecule or a molecular ion, would lower the index most along its bonds, and can halve the birefringence.", "The onsets rest on HSE06's gap, which is too narrow in such crystals, and leave out excitons, which lower a real edge and so take back much of that error, or reverse it. In our two tests, that gap lay 0.3 and 0.4 eV above the measured edge of absorption.", "Coordinates of k are in the reciprocal axes of the conventional cell."], "caution": "The crystal's structure or ground state is in some doubt; see the notes after the results.", "values": {"refractive_index_at_long_wavelengths": 1.99, "electronic_permittivity": 3.95, "refractive_index_at_589_nm": 2.17, "refractive_index_at_589_nm_by_polarisation": {"at 29° from a": 1.66, "at 35° from b": 2.37, "at 21° from c": 2.39}, "birefringence_at_long_wavelengths": 0.563, "birefringence_at_589_nm": 0.725, "abbe_number": null, "onset_of_direct_absorption_at_1_per_μm_eV": 2.43, "onset_above_band_gap_eV": 0.09, "onset_of_direct_absorption_at_10_per_μm_eV": 2.47, "direct_absorption_at_589_nm_per_μm": 0, "efficiency_of_an_ideal_solar_cell_0.5_μm_thick_by_direct_absorption_percent": 13.1}, "structure": {"cell": {"a": 8.014, "b": 8.763, "c": 9.49, "alpha": 75.79, "beta": 81.91, "gamma": 76.67}, "sites": [["C", "2i", 0.0599, 0.2659, 0.4458], ["C", "2i", 0.0896, 0.1354, 0.5597], ["C", "2i", 0.1507, 0.2055, 0.9601], ["C", "2i", 0.1754, 0.3239, 0.8322], ["C", "2i", 0.175, 0.2268, 0.0931], ["C", "2i", 0.2203, 0.4623, 0.8405], ["C", "2i", 0.2224, 0.369, 0.1062], ["C", "2i", 0.243, 0.492, 0.9764], ["C", "2i", 0.2471, 0.3945, 0.241], ["C", "2i", 0.2834, 0.6343, 0.9909], ["C", "2i", 0.2937, 0.5344, 0.2539], ["C", "2i", 0.3128, 0.659, 0.1248], ["C", "2i", 0.3202, 0.5594, 0.3907], ["C", "2i", 0.3355, 0.1532, 0.441], ["C", "2i", 0.3609, 0.7998, 0.1406], ["C", "2i", 0.3646, 0.6975, 0.4009], ["C", "2i", 0.387, 0.8182, 0.2742], ["H", "2i", -0.0029, 0.0883, 0.6434], ["H", "2i", 0.0544, 0.6491, 0.589], ["H", "2i", 0.1136, 0.0968, 0.9518], ["H", "2i", 0.1594, 0.3032, 0.7273], ["H", "2i", 0.1569, 0.1356, 0.191], ["H", "2i", 0.2424, 0.552, 0.7427], ["H", "2i", 0.3052, 0.4659, 0.4876], ["H", "2i", 0.3824, 0.7156, 0.5064], ["H", "2i", 0.3798, 0.8921, 0.044], ["H", "2i", 0.4276, 0.9249, 0.2831], ["H", "2i", 0.4708, 0.132, 0.404], ["N", "2i", 0.218, 0.2763, 0.37], ["N", "2i", 0.2617, 0.0661, 0.5558], ["Br", "2i", 0.2901, 0.8041, 0.8221]], "relaxed_in": "r²SCAN+rVV10", "starting_structure": "a measured one from the Crystallography Open Database"}, "ground_state": {"method": "r²SCAN+rVV10", "program": "dft", "energy_above_hull_meV_per_atom": 252, "magnetic_order": "none"}, "notes_on_the_results": {"notes": ["Every transition is moved up by 0.57 eV, which makes the least direct gap 2.43 eV, as in HSE06. The band gap in HSE06 is 2.35 eV, and without phonons nothing is absorbed between the two.", "The transition across r²SCAN+rVV10's least direct gap, at the zone-boundary point k = (0, 0.5, 0.5), is weak: its Kane energy 2|p|²/m is 0.33 eV, as a mean over polarisations. The first transition at that point whose mean Kane energy is 1 eV or more lies 1.68 eV higher. But absorption is strong just above that gap, so the transition across the least direct gap doesn't describe the edge.", "Some polarisation reaches 1 per μm at 2.43 eV, and at 3.29 eV all of them do, a spread of 0.86 eV. The first polarisation lies at 48° from c and the last at 18° from a, 82° apart.", "Up to 9 eV, the mean ε₂, smoothed by 0.1 eV, has 7 peaks, of which the lowest in energy and the most prominent are 1.3 at 2.6 eV, 13 at 4.2 eV, 2.7 at 5.9 eV and 3.5 at 7.2 eV.", "The mean index rises by 0.0069 from 656 to 486 nm, for an Abbe number of 169.4, which doesn't count, since the crystal absorbs at or near those wavelengths.", "Sunlight (AM1.5G) offers 8.2 mA/cm² above the band gap of 2.35 eV, of which a film 500 nm thick on a mirror, with no reflection at its front, absorbs 6.9 by direct transitions. With only the radiative loss of a perfect absorber with that gap, a film's efficiency would be 13.1%.", "The remaining notes are on the crystal's structure and ground state.", "In our tests on crystals of molecules, so narrow a gap in r²SCAN+rVV10 was typically 25 to 40% narrower than HSE06's, which may itself be too narrow."]}, "run_times": {"this_property": ["HSE06 single point with band energies (62 atoms, 18 k-points, bands at 7 k-points): 47 s on 32 vCPUs (Intel Xeon).", "r²SCAN+rVV10 single point with independent-particle optics (62 atoms, 36 k-points, 247 bands, k·p interpolation between the k-points): 44 s on 16 vCPUs (AMD EPYC).", "r²SCAN+rVV10 single point with independent-particle optics (62 atoms, 36 k-points, 1 k-point for the optics, 81 empty bands): 66 s on 16 vCPUs (Intel Xeon).", "Together these used 54 vCPU-minutes."]}}